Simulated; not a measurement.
{"formula": "KCu4AsS4", "space_group": "P2_1", "property": "the gap's shift by zero-point motion and by warming, and its slope", "method": {"name": "the gap with temperature, starting from the crystal as relaxed in r²SCAN", "program": "VASP 6.6.1; our DFT code; the learned potential PET-OMAD; the learned potential PET-MAD", "settings": {"functional": "r2SCAN"}, "run_in": "r²SCAN", "by_quantity": ["band gap: r²SCAN's gap plus its shift to 300 K, by r²SCAN's harmonic phonons, and in part a learned potential's expansion of a structure that it relaxed and DFT didn't", "slope of the gap with temperature, zero-point shift of the gap: r²SCAN's harmonic phonons, and in part a learned potential's expansion of a structure that it relaxed and DFT didn't"], "in_general": "Second-order perturbation theory (Allen, Heine and Cardona, non-adiabatic) shifts the ground state's band edges by PBEsol's or r²SCAN's harmonic phonons, corrected for long polar waves. Thermal expansion comes from a learned potential, which relaxes the crystal itself, and its effect from the ground state's method. Anharmonicity, spin–orbit coupling and excitons are omitted. PBE's zero-point shifts mostly lie within 25% of measured ones (Miglio and others, 2020), and slopes are usually too gentle. A run that names no functional takes r²SCAN where the tool allows that for the crystal, and otherwise PBEsol. In our tests on 15 crystals, r²SCAN's zero-point shifts were 40% over measured ones at the median. PBEsol's shifts are ABINIT's or Quantum ESPRESSO 7.5's, with our own pseudopotentials. r²SCAN's are VASP's, from displaced supercells. Our scripts join the sums and work out α, the expansion, supercells' force constants and, outside ABINIT, the longest waves."}, "values": {"zero-point_shift_of_the_gap_with_r²SCAN's_phonons_in_meV": -78, "shift_of_the_gap_at_300_K_from_the_static_crystal's_with_r²SCAN's_phonons_in_meV": -152, "change_of_the_gap_with_temperature_near_300_K_with_r²SCAN's_phonons_in_meV/K": -0.374, "change_of_the_gap_with_temperature_near_300_K_at_a_fixed_lattice_with_r²SCAN's_phonons_in_meV/K": -0.587, "zero-point_shift_of_the_gap_at_a_fixed_lattice_with_r²SCAN's_phonons_in_meV": -102, "shift_of_the_gap_at_300_K_at_a_fixed_lattice_with_r²SCAN's_phonons_in_meV": -229, "band_gap_at_300_K_with_r²SCAN's_phonons_in_eV": 1.28, "Fröhlich_coupling_α_of_the_more_strongly_coupled_carrier_with_r²SCAN's_phonons": 1.4}, "structure": {"cell": {"a": 6.498, "b": 6.388, "c": 9.571, "beta": 102.97}, "sites": [["K", "2a", 0.1749, 0, 0.1363], ["Cu", "2a", 0.1347, 0.4907, 0.3889], ["Cu", "2a", 0.2065, 0.143, 0.5462], ["Cu", "2a", 0.4242, 0.1156, 0.8739], ["Cu", "2a", 0.48, 0.8543, 0.514], ["As", "2a", 0.3014, 0.6392, 0.7474], ["S", "2a", 0.0375, 0.4421, 0.6017], ["S", "2a", 0.1138, 0.9059, 0.8082], ["S", "2a", 0.3438, 0.4379, 0.9481], ["S", "2a", 0.4391, 0.622, 0.341]], "relaxed_in": "r²SCAN", "starting_structure": "a measured one from the Crystallography Open Database"}, "notes_on_the_results": {"notes": ["The gap with temperature, by the non-adiabatic theory of Allen, Heine and Cardona in VASP, with r²SCAN's electrons and harmonic phonons in the ground state's own cell. Between the ground state's band edges this calculation has a gap of 1.44 eV.", "At a fixed lattice, zero-point motion moves the valence edge (at a point near k = (0.15, 0, −0.1)) by +36 meV and the conduction edge (at the zone-boundary point k = (0, 0, 0.5)) by −66, and so the gap by −102. At 300 K these are +58, −171 and −229 meV.", "For comparison, the long-range field of polar phonons alone would bind a hole by 25 meV (α = 1.4, with ⟨√m⟩² = 1.2 electron masses), and an electron by 24 meV (α = 1.3, with ⟨√m⟩² = 1.2 electron masses). That is Fröhlich's αħω, with ε∞ = 7.6, ε₀ = 11.1 and a mean polar phonon of 18 meV. The Born charges and ε∞ are by perturbation theory in our DFT code, with r²SCAN.", "The phonons' mean energy is 22 meV. The atoms' root mean square displacements along one axis at 0 and 300 K are, in pm: S 5.4 and 11.0; K 7.0 and 16.8; Cu 5.5 and 13.9; As 4.6 and 11.2.", "The thermal expansion is by the quasi-harmonic approximation to first order, in the learned potential PET-OMAD, on a structure that the potential relaxed and DFT didn't. Put on the ground state's own cell, it changes the volume by +0.96% at 0 K and +3.11% at 300 K, by which temperature it has changed a by +2.41%, b by +0.41% and c by +0.75%. In r²SCAN that moves the gap by +24 and +77 meV, with a slope of +0.213 meV/K near 300 K. A second learned potential, PET-MAD, gives its own expansion, likewise of a structure that it relaxed, by which the gap in r²SCAN moves by +10 and +34 meV, with a slope of +0.102 meV/K. Such potentials' expansions are typically 10 to 20% off measurement, and they often err on which axis expands more.", "In all, the gap lies −78 meV from the static crystal's at 0 K, and −152 meV at 300 K. Near 300 K it changes by −0.374 meV/K: −0.587 by vibrations and +0.213 by expansion. With r²SCAN's static gap of 1.43 eV, that leaves 1.28 eV at 300 K.", "The phonons were calculated in one supercell, of 80 atoms and with one wave vector for its electrons, and interpolated to a mesh of 12×12×8, with a correction for longer polar waves. Halving that mesh moves the shifts at 0 and 300 K by 9 and 3 meV, and the slope by 0.05 meV/K. Another valley lies close to the conduction edge, and may shift differently. The sum's broadening, of 20 meV, makes the polar phonons' part of the slope a tenth or two too steep. The interpolation has the atoms' dipoles but not their quadrupoles, which overstates the piezoelectric coupling to sound, and can steepen the gap's fall by a few hundredths of a meV/K. The valence edge's shift was taken 0.07 Å⁻¹ from it, at the nearest point that the sums' meshes hold, which makes it less sure."], "on_the_method": {"caveats": ["A second learned potential, PET-MAD, gives its own expansion, likewise of a structure that it relaxed, by which the gap in r²SCAN moves by +10 and +34 meV, with a slope of +0.102 meV/K. Such potentials' expansions are typically 10 to 20% off measurement, and they often err on which axis expands more."]}}, "run_times": {"this_calculation": ["Our DFT code, r²SCAN single point (20 atoms, 60 k-points): 47 s on 4 vCPUs (Intel Xeon).", "Our DFT code, r²SCAN single point, 7 runs (20 atoms, 96 k-points): 13 to 59 s each on 16 vCPUs, summing to 3.5 min.", "Our DFT code, r²SCAN DFPT permittivity and Born charges with their ground state (20 atoms, 60 k-points, further k-points of its own for the field's response): 54 s on 16 vCPUs (AMD EPYC).", "The learned potential PET-OMAD, relaxation, and quasi-harmonic phonons in supercells (20-atom unit cell): 2.3 min on 16 vCPUs (AMD EPYC).", "Our DFT code, r²SCAN single point with band energies, 7 runs (20 atoms, 24 k-points, bands at 39 k-points): 11 to 59 s each on 16 vCPUs, summing to 3.3 min.", "Our DFT code, r²SCAN single point with band energies, 5 runs (20 atoms, 24 k-points): from 24 s (bands at 1 k-point) to 35 s (bands at 11 k-points) on 4 vCPUs (Intel Xeon), summing to 2.2 min.", "The learned potential PET-MAD, relaxation, and quasi-harmonic phonons in supercells (20-atom unit cell): 2.8 min on 16 vCPUs (AMD EPYC)."]}}